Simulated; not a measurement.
{"formula": "C14H18Ag2I4N2", "space_group": "P-1", "property": "core-level binding energy in X-ray photoemission", "of": {"line": "C 1s"}, "method": {"name": "HSE06 without the valence electrons' spin–orbit coupling, with a core electron taken out of one atom in a supercell of 80 atoms, and the valence electrons relaxed (ΔSCF)", "program": "dft", "known_error": "In our tests without moments, this calculation in HSE06 missed 25 measured lines of B to Ti by 0.45 eV on average, mostly on the low side."}, "notes": ["The hole leaves the supercell charged. The DFT code adds 0.54 eV for its periodic images, with the electrons' permittivity of 3.2 to 3.8 that it gives in r²SCAN.", "Counted from the valence band's top, an energy tells as much of that top as of the atom's charge, and a spectrum that is counted from the Fermi level would lie higher.", "If the valence band's top is mainly of the p states of I, spin–orbit coupling would raise it, and the energy with it, by tenths of an eV.", "The sites of C are numbered as the structure lists them, and a value without a site is the mean over its atoms.", "The energies are the calculation's own, with no measured line to set their scale. In the supercell, the DFT code's search for a lower state of the electrons was off. Satellites, vibrations and surfaces are left out.", "The remaining notes are on the crystal's structure and ground state.", "r²SCAN+rVV10 puts Cu's and Ag's filled d levels too high, so such a compound's gap is typically 0.6 to 1.1 eV too narrow, and can close.", "With spin–orbit coupling a gap in r²SCAN+rVV10 is usually too narrow, so it needn't be nearer the real one than the gap without."], "structure": {"cell": {"a": 7.229, "b": 8.255, "c": 9.219, "alpha": 90.7, "beta": 92.15, "gamma": 107.62}, "sites": [["Ag", "2i", 0.2429, 0.0056, 0.0051], ["C", "2i", 0.1106, 0.3398, 0.2548], ["C", "2i", 0.1227, 0.3616, 0.4051], ["C", "2i", 0.2257, 0.4662, 0.1705], ["C", "2i", 0.2517, 0.5061, 0.4677], ["C", "2i", 0.3534, 0.6083, 0.2378], ["C", "2i", 0.4219, 0.9231, 0.4672], ["C", "2i", 0.4933, 0.2225, 0.5478], ["N", "2i", 0.3664, 0.6248, 0.3838], ["H", "2i", 0.0136, 0.2248, 0.2041], ["H", "2i", 0.0369, 0.2661, 0.4755], ["H", "2i", 0.2198, 0.4548, 0.0532], ["H", "2i", 0.2703, 0.5313, 0.5841], ["H", "2i", 0.2991, 0.8869, 0.5387], ["H", "2i", 0.3693, 0.9531, 0.3612], ["H", "2i", 0.3667, 0.1879, 0.6151], ["H", "2i", 0.4497, 0.7101, 0.1786], ["H", "2i", 0.451, 0.2578, 0.4408], ["I", "2i", 0.0525, 0.1764, 0.8066], ["I", "2i", 0.4096, 0.7737, 0.8593]], "relaxed_in": "r²SCAN+rVV10", "starting_structure": "a measured one from the Crystallography Open Database"}, "values": {"binding_energy_from_the_valence_band_top_eV": 284.13, "binding_energy_from_the_valence_band_top_by_site_eV": {"C1": 283.78, "C2": 283.91, "C3": 283.63, "C4": 284.82, "C5": 284.68, "C6": 283.38, "C7": 284.71}, "counted_from": "the valence band's top"}, "ground_state": {"method": "r²SCAN+rVV10", "program": "dft", "energy_above_hull_meV_per_atom": 146, "magnetic_order": "none"}, "notes_on_the_results": {"notes": ["The same calculation in plain r²SCAN gives a mean of 284.81 eV. Part of that difference is the core's own, and alike in all of the element's crystals."]}, "run_times": {"this_property": ["HSE06 single point (40 atoms, 16 k-points): 37 s on 16 vCPUs (Intel Xeon).", "r²SCAN DFPT permittivity and Born charges with their ground state (40 atoms, 48 k-points, further k-points of its own for the field's response): 27 s on 16 vCPUs (AMD EPYC).", "pydefect, image-charge correction: 2 s on 4 vCPUs (AMD EPYC).", "HSE06 ΔSCF core-level binding energy from a ground state and a spin-polarised core-hole run, 7 runs (80 atoms, 8 k-points): 30 to 53 min each on 32 vCPUs (Intel Xeon), summing to 4.7 h.", "r²SCAN+rVV10 single point (40 atoms, 16 k-points): 11 s on 16 vCPUs (Intel Xeon).", "r²SCAN single point (40 atoms, 16 k-points): 7 s on 16 vCPUs (Intel Xeon).", "r²SCAN ΔSCF core-level binding energy from a ground state and a spin-polarised core-hole run, 7 runs (80 atoms, 8 k-points): 61 s to 2.6 min each on 16 vCPUs, summing to 12 min.", "Together these used 156 vCPU-hours."]}}